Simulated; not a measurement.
{"formula": "Ga5As2PS3", "space_group": "Pmm2", "property": "band gap", "method": {"name": "HSE06, without phonons or spin–orbit coupling, but for the values that name the coupling", "program": "dft", "known_error": "In our tests on 150 semiconductors to which it gave 1 to 4 eV, HSE06 missed the measured gap by 0.3 eV on average, and was up to about 1 eV too narrow in ionic ones."}, "notes": ["Coordinates of k are in the reciprocal axes of the conventional cell."], "structure": {"cell": {"a": 3.853, "b": 11.556, "c": 5.521}, "sites": [["Ga", "1a", 0, 0, 0], ["Ga", "2g", 0, 0.3448, 0.0127], ["Ga", "2h", 0.5, 0.1686, 0.4881], ["As", "2g", 0, 0.174, 0.7508], ["P", "1c", 0.5, 0, 0.2465], ["S", "1b", 0, 0.5, 0.7801], ["S", "2h", 0.5, 0.3373, 0.2628]], "relaxed_in": "r²SCAN", "starting_structure": "a calculated one, made by putting other elements into a structure from the Materials Project or the Crystallography Open Database and relaxing it with the learned potential PET-OMat"}, "values": {"band_gap_eV": 2.06, "gap_type": "direct", "valence_top_at": "Γ", "conduction_bottom_at": "Γ", "least_direct_gap_eV": 2.06, "band_gap_with_spin_orbit_eV": 2.05}, "ground_state": {"method": "r²SCAN", "program": "dft", "energy_above_hull_meV_per_atom": 17, "band_gap_eV": 1.63, "magnetic_order": "none"}, "notes_on_the_results": {"notes": ["The valence bands are as high at the zone-boundary point k = (0, 0.5, 0), to within 0.01 eV.", "The gap with spin–orbit coupling is HSE06's, less the 0.01 eV that the coupling takes from the gap in r²SCAN on this structure."]}, "run_times": {"this_property": ["HSE06 single point with band energies (11 atoms, 32 k-points, bands at 6 k-points): 28 s on 16 vCPUs (AMD EPYC).", "r²SCAN+SOC single point with band energies (11 atoms, 32 k-points, with a search for the band edges over many further k-points): 60 s on 16 vCPUs (AMD EPYC).", "Together these used 23 vCPU-minutes.", "Of these, the runs added for a study of the band edges with spin–orbit coupling (methods run: r²SCAN+SOC) used 16 vCPU-minutes.", "A calculation may also rest on runs that weren't added for it."]}}